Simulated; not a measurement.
{"formula": "Sc2FeB6", "space_group": "Pbam", "property": "relaxed structure and formation energy", "method": {"name": "r²SCAN", "program": "dft", "known_error": "On alloys and other crystals with few anions or none in our tests, it missed measured formation enthalpies by 0.05 eV per atom and volumes by 1.5% on average. Its competing phases and elements may have used any of our builds. Put on one zero, their energies agreed within 0.13 meV per atom in nine of ten, but about one magnetic run in fifty ended in another state."}, "notes": ["A learned potential took the relaxation's first steps, and DFT finished it. No distortion of lower symmetry was looked for, except any that an order of spins or orbitals brings, so the crystal may be unstable against one.", "The hull is built from a list of measured and predicted phases of these elements, in the same method. Most of those were relaxed by a learned potential and then loosely by DFT, which in a few left the potential's cell as it was.", "In our tests the cohesive energies of 22 transition metals missed by 0.4 eV per atom on average, and a compound carries its elements' errors in proportion.", "The states at the Fermi level are averaged over about 0.1 eV.", "A label such as Sc1 counts that element's sites, in the structure's order.", "The formation energy is relative to hcp Sc (ferromagnetic in r²SCAN, unlike the real metal; the moments lower that metal by about 40 meV per Sc atom), ferromagnetic bcc Fe and α-rhombohedral B.", "Our list of phases has no other structure of this formula, so none was compared.", "r²SCAN puts the magnetic metals Cr, Fe and Co too low in energy beside many of their compounds, so one that has been made can seem unstable, most of all where that element is among its competing phases. In our tests, the formation energies of CoSb, Co₂P, Zr₂Co, HfCo₂, FeGe, FeSi and Cr₃Si lay about 0.1 to 0.2 eV per atom above measured ones, but those of Pt's alloys with Cr or Fe (CrPt₃, FePt, FePt₃ and Fe₃Pt) lay about as far below."], "values": {"formation_energy_eV_per_atom": -0.764, "energy_above_hull_meV_per_atom": 0, "cohesive_energy_eV_per_atom": 6.3, "band_gap_eV": 0.0, "states_at_fermi_level_per_eV_per_atom": 0.17, "unenhanced_sommerfeld_coefficient_mJ_per_K2_per_mol_of_atoms": 0.4, "density_g_per_cm3": 4.32, "volume_Å3_per_atom": 9.0, "magnetic_order": "none", "dimensions_of_bonding": 3, "is_polar": false, "nearest_neighbours_Å": {"B–B": 1.67, "Fe–B": 2.19, "Sc–B": 2.42}, "neighbours": {"Sc1": "12 B (2 at 2.42, 6 at 2.44 and 4 at 2.45 Å), 2 Fe at 2.73 Å and 6 Sc at 3.02 to 3.35 Å", "Sc2": "14 B at 2.55 to 2.65 Å, 3 Fe (1 at 2.96, 1 at 2.99 and 1 at 3.05 Å) and 6 Sc at 3.31 to 3.67 Å", "Fe": "10 B at 2.19 to 2.25 Å and 5 Sc at 2.73 to 3.05 Å", "B1, B2, B5 and B6": "3 B at 1.67 to 1.77 Å, 2 Fe at 2.19 to 2.23 Å and 4 Sc at 2.44 to 2.65 Å", "B3": "3 B (1 at 1.74, 1 at 1.77 and 1 at 1.93 Å) and 6 Sc (2 at 2.44, 2 at 2.45 and 2 at 2.61 Å)", "B4": "3 B (1 at 1.67 and 2 at 1.74 Å), 2 Fe at 2.25 Å and 4 Sc (2 at 2.42 and 2 at 2.60 Å)"}, "shortest_distances_of_other_pairs_Å": {"Fe–Fe": 3.33}, "lowest_mixture_of_other_formulas": [{"formula": "ScFeB4", "space_group": "Pbam", "share_of_atoms": 0.667, "formation_energy_eV_per_atom": -0.638, "structure_is_from": "the Materials Project"}, {"formula": "ScB2", "space_group": "P6/mmm", "share_of_atoms": 0.333, "formation_energy_eV_per_atom": -0.903, "structure_is_from": "the Materials Project"}], "energy_above_that_mixture_meV_per_atom": -38}, "structure": {"cell": {"a": 8.778, "b": 11.078, "c": 3.333}, "sites": [["Sc", "4g", 0.0567, 0.1289, 0], ["Sc", "4g", 0.1796, 0.415, 0], ["Fe", "4g", 0.1393, 0.6803, 0], ["B", "4h", 0.0178, 0.2881, 0.5], ["B", "4h", 0.0538, 0.5663, 0.5], ["B", "4h", 0.1037, 0.9717, 0.5], ["B", "4h", 0.1308, 0.816, 0.5], ["B", "4h", 0.2077, 0.2356, 0.5], ["B", "4h", 0.2492, 0.5805, 0.5]], "relaxed_in": "r²SCAN", "before_relaxation": {"source": "a calculated one from the Open Quantum Materials Database", "space_group": "Pbam", "cell": {"a": 8.783, "b": 11.084, "c": 3.335}, "sites": [["Sc", "4g", 0.0568, 0.129, 0], ["Sc", "4g", 0.1791, 0.4147, 0], ["Fe", "4g", 0.1392, 0.6802, 0], ["B", "4h", 0.018, 0.2882, 0.5], ["B", "4h", 0.0538, 0.5661, 0.5], ["B", "4h", 0.103, 0.9719, 0.5], ["B", "4h", 0.1306, 0.8163, 0.5], ["B", "4h", 0.2075, 0.2356, 0.5], ["B", "4h", 0.2496, 0.5802, 0.5]]}}, "notes_on_the_results": {"notes": ["The relaxed crystal is itself among the listed phases, one from OQMD.", "No lower state came from starting with parallel or opposed spins."]}, "run_times": {"relaxation_and_ground_state": ["The learned potential PET-OMat, first guess at the structure, which DFT may not use (36 atoms): 10 s on 4 vCPUs (AMD EPYC).", "r²SCAN single point, 20 runs: from 6 s (36 atoms, 144 k-points, light settings) to 64 s (72 atoms, 72 k-points, spin-polarised, light settings) on 16 vCPUs (AMD EPYC), summing to 10 min.", "r²SCAN relaxation, 5 runs: from 21 s (36 atoms, 144 k-points, 6 steps) to 86 s (72 atoms, 48 k-points, spin-polarised, 8 steps) on 16 vCPUs (AMD EPYC), summing to 5.1 min.", "r²SCAN single point with band energies (36 atoms, 144 k-points, bands at 156 k-points): 28 s on 16 vCPUs (AMD EPYC).", "Together these used 4.2 vCPU-hours."]}}